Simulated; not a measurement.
{"formula": "BaMg11Al", "space_group": "C2/m", "property": "plasma frequency and Fermi velocity", "method": {"name": "r²SCAN", "program": "The DFT code and BoltzTraP2 26.3.1", "known_error": "In our tests on 28 metals, its plasma frequencies missed the measured ones by 13% in the median and were mostly too high, most of all in the magnets Fe and FeSn, at 1.7 and 2.6 times the measured."}, "notes": ["BoltzTraP2 interpolated the bands from 4365 irreducible k-points. The sums over the Fermi surface are at 300 K, without spin–orbit coupling. The plasma frequency is Drude's, unscreened. All electrons are taken to have one mean free path λ, which isn't calculated. Correlations that make electrons heavier are left out."], "values": {"plasma_frequency_eV": 4.01, "rms_fermi_velocity_1e5_m_per_s": 6.11, "resistivity_times_mean_free_path_1e-16_ohm_m2": 20.1, "lowest_plasma_frequency_eV": 3.37, "highest_plasma_frequency_eV": 4.84, "resistivity_times_mean_free_path_along_best_axis_1e-16_ohm_m2": 14.5, "resistivity_times_mean_free_path_along_worst_axis_1e-16_ohm_m2": 27.0}, "structure": {"cell": {"a": 5.852, "b": 14.786, "c": 7.937, "beta": 111.15}, "sites": [["Ba", "2a", 0, 0, 0], ["Mg", "2c", 0, 0, 0.5], ["Mg", "4e", 0.25, 0.25, 0], ["Mg", "8j", 0.1073, 0.3907, 0.2259], ["Mg", "8j", 0.1794, 0.1763, 0.3592], ["Al", "2d", 0, 0.5, 0.5]], "relaxed_in": "r²SCAN", "starting_structure": "a calculated one from the Alexandria database"}, "ground_state": {"method": "r²SCAN", "program": "dft", "energy_above_hull_meV_per_atom": 11, "magnetic_order": "none"}, "notes_on_the_results": {"notes": ["The plasma frequency is 4.84 eV at 7° from a, 3.66 along b and 3.37 at 7° from the normal to the ab plane, with a root mean square of 4.01. On their own k-mesh, these sums have 0.41 states per eV and atom at the Fermi level.", "The resistivity times λ is 14.5 × 10⁻¹⁶ Ω m² at 10° from a, 23.3 along b and 27.0 at 10° from the normal to the ab plane, with a harmonic mean of 20.1."]}, "run_times": {"this_property": ["r²SCAN single point with band energies, 10 runs (13 atoms, 192 k-points): from 13 s (bands at 77 k-points) to 64 s (bands at 2,183 k-points) on 16 vCPUs (AMD EPYC), summing to 5.1 min.", "BoltzTraP2, band interpolation and Boltzmann transport, 4 runs (13 atoms): from 4 s (5 bands, 77 irreducible k-points) to 10 s (6 bands, 1,525 irreducible k-points) on 4 vCPUs (Intel Xeon), summing to 25 s.", "BoltzTraP2, band interpolation and Boltzmann transport (13 atoms, 6 bands, 4,365 irreducible k-points): 58 s on 32 vCPUs (AMD EPYC).", "Together these used 1.9 vCPU-hours."]}}